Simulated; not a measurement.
{"material": "amorphous Zr₇₅Ti₁₈Si₇", "nominal_atomic_percent": {"Si": 7.0, "Ti": 18.0, "Zr": 75.0}, "how_its_cells_were_made": "The learned potential PET-MAD-S 1.6 cooled 6 melts of about 100 atoms (starting temperature 2200 to 2500 K) at 25 to 76 K/ps, with its pressure corrected to DFT's, to 45% of their starting temperature, and then to 300 K in a few ps. VASP, in r²SCAN at one k-point, without spin, then relaxed each glass's atoms and volume at 0 K. So fast a quench leaves more disorder than a real glass has, and the composition may really crystallise or unmix.", "cell": "Number 5 of 6. One cell's values scatter about the glass's.", "atoms_in_the_cell": {"Si": 7, "Ti": 18, "Zr": 75}, "structure": {"method": "A learned potential's quench, relaxed in r²SCAN by VASP.", "cubic_cell_side_angstrom": 12.91, "positions_angstrom": {"Si": [[12.85, 8.96, 12.07], [2.2, 6.29, 9.68], [7.45, 3.83, 6.69], [8.3, 7.43, 5.02], [2.54, 11.86, 6.2], [5.32, 10.11, 8.55], [4.3, 1.41, 8.85]], "Ti": [[8.31, 1.05, 2.22], [3.23, 11.86, 9.02], [9.16, 11.57, 1.02], [6.25, 5.8, 5.47], [1.19, 9.57, 1.41], [6.48, 3.18, 1.14], [6.77, 2.36, 8.75], [8.87, 0.81, 9.4], [3.12, 9.55, 7.06], [12.66, 4.89, 5.68], [11.36, 6.17, 7.88], [5.52, 5.72, 2.7], [7.41, 11.21, 5.18], [2.05, 10.19, 4.13], [10.3, 8.69, 11.27], [5.08, 0.78, 1.66], [11.28, 8.3, 1.39], [12.06, 2.16, 6.79]], "Zr": [[9.02, 11.39, 10.98], [0.08, 12.83, 5.07], [1.33, 12.4, 2.07], [8.26, 3.31, 11.13], [4.36, 7.43, 8.35], [5.43, 8.02, 0.28], [11.1, 7.39, 5.12], [4.07, 9.86, 10.97], [6.22, 0.71, 4.22], [8.63, 7.19, 7.66], [0.14, 9.74, 6.38], [12.89, 3.5, 0.95], [4.3, 3.24, 3.3], [12.56, 6.58, 10.64], [7.41, 3.52, 3.88], [5.1, 2.69, 6.26], [11.5, 0.89, 2.13], [3.25, 0.61, 4.13], [9.72, 9.76, 5.96], [0.49, 6.56, 0.83], [7.04, 8.4, 10.18], [9.81, 12.29, 4.12], [8.16, 1.13, 6.48], [0.84, 7.62, 4.02], [1.87, 1.66, 10.03], [0.14, 0.96, 12.3], [8.57, 6.19, 2.61], [10.31, 6.02, 0.11], [11.44, 3.71, 11.09], [11.8, 11.11, 10.32], [2.43, 7.68, 12.07], [6.16, 12.45, 9.81], [5.29, 12.42, 6.87], [10.91, 9.04, 8.49], [9.26, 9.34, 3.16], [1.92, 5.04, 2.86], [2.69, 2.04, 0.85], [3.82, 7.49, 5.09], [11.74, 1.21, 9.56], [7.24, 5.69, 12.75], [0.75, 2.58, 4.07], [4.62, 10.72, 4.32], [4.76, 5.92, 10.93], [3.86, 10.85, 1.21], [10.69, 12.37, 7.24], [0.66, 12.03, 8.21], [2.15, 1.62, 7.01], [11.74, 11.08, 0.48], [9.67, 3.45, 8.3], [1.87, 4.29, 11.52], [4.0, 5.04, 0.61], [7.15, 0.73, 12.45], [6.83, 11.22, 2.24], [1.55, 11.27, 11.71], [8.14, 10.84, 8.19], [8.42, 8.64, 0.43], [6.64, 5.28, 8.81], [6.27, 8.31, 3.31], [0.48, 4.18, 8.62], [3.97, 0.04, 11.76], [3.32, 7.87, 2.26], [5.0, 2.83, 11.29], [6.5, 10.68, 12.23], [11.56, 5.12, 2.99], [12.17, 10.28, 3.47], [3.65, 4.13, 8.66], [10.48, 2.32, 4.41], [2.67, 4.54, 5.76], [1.24, 6.93, 7.18], [9.44, 5.99, 10.23], [1.29, 9.05, 9.43], [9.51, 3.41, 1.3], [9.6, 4.93, 5.56], [10.17, 0.95, 12.32], [6.32, 8.86, 6.37]]}}, "density": {"method": "The volume that VASP's r²SCAN gave after the learned potential's quench.", "known_error": "Against 31 measured amorphous metals it was 3% high on average, and its root-mean-square error in a change was 9%.", "g_per_cm3": 6.1}, "resistivity": {"method": "Calculated by the Kubo–Greenwood formula, in r²SCAN without spin, by our plane-wave PAW DFT code, at 500 eV on a shifted 3×3×3 mesh. The formula's delta function is broadened to a half-width of 0.1 eV at 1/e of its height. The conductivity is averaged over the axes. The structure is VASP's relaxed one, with no thermal motion, so the temperature enters only by the Fermi function. Spin–orbit coupling, localisation beyond the cell, and a real sample's impurities, voids and surfaces are left out.", "known_error": "It narrowly missed our bar on 93 measured amorphous metals with under 40% of Mn, Fe and Co. It was about 10% low on average, and the root-mean-square error of the logarithm was 26% (32% among films), against 53% for one constant. By a split made afterwards, the 71 that are based on transition metals give 21% against 28%, with 83% of clearly different pairs in the right order, where our bar is 85%. All ten that measure over 300 µΩ cm came out at 0.4 to 0.7 of that. Only one of the 93 held nitrogen, and none was a boride or phosphide of an early transition metal.", "cautions": ["Some of these results are doubtful; see the notes after them."], "at_300_k_microohm_cm": 162.0, "at_other_broadenings_microohm_cm": {"0.05 eV": 166.0, "0.2 eV": 154.0, "0.4 eV": 147.0}, "notes_on_the_results": {"cautions": ["In this cell, Bragg reflections are stronger than in most of our glasses, and such partial order can lower the resistivity.", "In this cell, the program found no broadening at which the conductivity is level at 300 K.", "Among the checked alloys that were calculated at 100 to 200 µΩ cm, one constant did as well as this method (22%), so a small difference from another such alloy may not be real."]}}, "density_of_states": {"method": "Our sums over the same levels, in r²SCAN without spin, by our plane-wave PAW DFT code, each broadened by exp(−x²/s²) with s = 0.15 eV, and counting both spins.", "known_error": "It wasn't checked against measurements. A measured Sommerfeld coefficient is larger than the bare one, by the electrons' coupling to vibrations and spins.", "at_the_fermi_level_per_ev_and_atom": 1.1}, "run_times": ["r²SCAN ground state and Kubo–Greenwood sums in our DFT code (100 atoms): 415 s on 16 vCPUs (AMD EPYC)."]}